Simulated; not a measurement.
{"material": "amorphous SiO₂/largely crystalline HfO₂ with an oxide layer of Te", "family": "dipole layers between amorphous silica and largely crystalline hafnia", "design": {"dopant": "Te", "codopant": null, "share": 50}, "added_cations_1e14_per_cm2": {"Te": 7.26}, "method": "Learned potentials made this structure. NEP89 quenched the two films, and PET-MAD relaxed them, and then, with every mass set to 25 u, melted the middle of the stack at 5000 K, held it at 3200 K for 4.5 ps, cooled it to 1400 K in 9 ps and then to 100 K, and relaxed it. r²SCAN at 500 eV (PAW, Γ point, dipole correction) then relaxed it for up to 12 steps, towards 0.12 eV/Å. Atoms tagged 0 stayed where the potentials put them, and those tagged 2 moved as one body. The undoped stacks' and crystalline oxides' values were calculated beforehand in the DFT code, with the same PAW files. A threshold shift is the vacuum step of a blank, which is the same stack with a layer of HfO₂, less this stack's.", "check_against_measurements": "This method missed its check: for six elements, differences between mean shifts were 0.32 V off, where 0.25 was allowed and predicting no change gives 0.44. That supports a large change's direction, and not its size. The other quantities are unchecked. No measured shift was compared for Te.", "limits": "There is no silicon channel, gate metal or fixed charge, and the layer was put at the interface by hand. The potentials have no explicit long-range electrostatics. PET-MAD's energies favour large dipoles more than r²SCAN's do, so it probably exaggerates differences between layers. The slab's free faces can set its gap. The melt's height is fixed by an assumed volume for each oxide, which the added thickness mostly repeats.", "note": "This is one small glass. Its step scatters from glass to glass by 0.6 to 1.2 V, depending on the layer, so only the mean of many is a prediction. A state's shares are as the DFT code divides it among the atoms, and another division would give other shares.", "zero_of_the_shifts": "The blank only adds HfO₂ to HfO₂, which should shift nothing, yet its vacuum step lies 0.26 ± 0.05 V from that of the stack with no layer, for an unknown cause. So the zero of these shifts is unsure by about that much, and those from the blank were mostly more negative than the measured ones.", "threshold_shift_of_all_cells_V": {"mean": -0.907, "standard_error": 0.072, "cells": 128, "mean_from_the_stack_with_no_layer": -0.642}, "r2SCAN": {"vacuum_step_hafnia_less_silica_eV": -0.787, "slab_gap_eV": 3.09, "highest_filled_state_shares": {"Si": 0.0, "O": 0.95, "Hf": 0.05, "Te": 0.0}, "lowest_empty_state_shares": {"Si": 0.01, "O": 0.46, "Hf": 0.02, "Te": 0.51}, "threshold_shift_V": 0.166, "largest_force_left_eV_per_angstrom": 0.111, "dopants": {"Te": {"effective_coordination_number": 3.23, "oxygen_bond_angstrom": 1.925, "share_of_its_oxygens_on_Si": 0.52, "share_of_its_oxygens_on_Hf": 0.26}}, "Si_O_Si_bridges": 42, "oxygens_on_one_Si": 13, "O_O_bonds": 0}, "structure_from_the_learned_potentials": {"cell_angstrom": [10.5, 10.5, 30.0], "elements": "Si O O Si Si O O O O Si O O O Si O Si O Si O O O O Si O Si Si Si Si O O Si O O O Si Si Si Si O O O O Si O O O Si O O O O O O O O Si O O O O O O O O O Si O Si O Si O Si O O O Hf O O Hf O Hf Hf Hf O O Hf Hf O Hf O O O Hf O Hf O O O O O Hf Hf O O Hf O Hf O O O O O O Hf Hf O O Hf O O O O O Hf O Hf O O O Hf O Hf O O O Hf Hf O O Hf O O O O O Te O O O O O Te O O Te O Te Te O O Te O O O O Te Te O", "tags": "011110101110101011011100011100110011010010000101001111111101111000100001212211212121211222211211112122212211112111122122121122222212211212112121111111111111111111111111", "positions_angstrom": [[6.169, 8.598, 8.495], [1.0, 6.797, 11.358], [9.786, 3.17, 9.794], [8.856, 0.863, 11.563], [5.504, 6.352, 13.184], [3.147, 6.063, 6.736], [2.85, 8.416, 10.46], [7.966, 6.501, 5.992], [5.397, 8.04, 9.805], [8.404, 6.554, 11.966], [5.38, 4.124, 17.46], [3.481, 0.656, 8.155], [5.43, 4.743, 13.3], [1.668, 5.991, 7.426], [4.844, 9.329, 12.004], [1.436, 3.488, 6.127], [4.031, 0.651, 19.061], [1.308, 0.506, 12.954], [7.749, 8.847, 8.686], [9.354, 3.107, 14.716], [4.829, 1.144, 10.215], [9.517, 6.92, 13.138], [9.06, 3.06, 6.472], [9.16, 4.525, 7.117], [2.323, 1.757, 8.343], [9.243, 3.643, 11.265], [4.806, 3.274, 13.464], [1.439, 7.693, 10.047], [2.502, 4.258, 5.113], [5.231, 5.897, 5.336], [9.04, 8.016, 9.305], [8.486, 5.067, 11.296], [0.892, 1.212, 8.865], [1.892, 6.64, 8.906], [4.353, 8.135, 11.041], [0.233, 3.279, 13.845], [6.396, 6.218, 6.48], [2.832, 10.103, 15.704], [6.425, 4.864, 7.417], [9.197, 1.808, 7.506], [6.979, 6.74, 12.663], [5.918, 7.503, 7.335], [6.14, 3.351, 6.84], [2.119, 2.193, 6.791], [5.834, 2.175, 7.909], [2.819, 2.633, 9.66], [3.899, 4.96, 5.763], [1.087, 4.433, 14.634], [10.445, 3.09, 5.532], [4.702, 3.563, 6.091], [5.376, 7.013, 14.665], [2.457, 0.876, 11.762], [10.426, 3.828, 12.358], [8.296, 2.4, 11.756], [4.42, 6.828, 12.032], [3.482, 1.864, 10.952], [4.102, 2.889, 12.039], [9.061, 0.667, 9.949], [7.493, 2.953, 5.957], [3.625, 3.356, 14.619], [8.549, 7.619, 10.782], [0.116, 8.537, 9.516], [1.181, 2.013, 13.765], [9.209, 6.753, 8.323], [0.376, 6.528, 6.505], [5.028, 0.92, 8.574], [10.235, 0.709, 12.353], [9.854, 1.72, 8.988], [5.696, 10.062, 8.074], [9.309, 6.097, 6.875], [1.32, 4.409, 7.486], [2.565, 4.408, 15.244], [7.415, 10.101, 23.069], [5.612, 8.706, 21.213], [2.162, 2.366, 24.834], [5.666, 3.737, 23.359], [0.71, 8.393, 18.941], [0.436, 5.862, 19.203], [3.917, 6.321, 24.462], [2.114, 8.723, 21.122], [2.165, 3.736, 23.361], [5.677, 9.854, 19.468], [9.165, 8.987, 23.362], [5.654, 0.874, 21.001], [5.668, 5.176, 24.885], [7.381, 2.043, 20.73], [0.457, 7.321, 20.768], [7.414, 7.575, 22.877], [0.417, 6.322, 24.462], [0.412, 7.574, 22.877], [9.165, 7.617, 24.835], [3.931, 8.596, 19.218], [2.257, 9.971, 19.287], [5.667, 10.426, 24.884], [2.096, 4.716, 19.661], [0.249, 8.475, 15.632], [2.58, 3.985, 16.847], [9.096, 0.962, 20.999], [2.162, 7.616, 24.837], [7.337, 0.642, 19.167], [2.164, 8.986, 23.363], [7.417, 6.322, 24.461], [3.91, 7.574, 22.878], [7.46, 3.376, 19.219], [0.415, 1.073, 24.459], [0.415, 10.1, 23.071], [0.415, 1.946, 20.759], [5.703, 6.2, 20.995], [0.392, 0.427, 19.334], [5.876, 2.188, 13.96], [0.411, 2.324, 22.875], [2.106, 10.157, 17.149], [0.451, 3.366, 19.365], [9.195, 4.646, 19.533], [7.456, 7.265, 20.774], [9.165, 10.425, 24.885], [3.909, 2.324, 22.876], [5.803, 4.772, 19.505], [0.417, 4.851, 23.072], [2.166, 10.425, 24.886], [2.238, 3.457, 21.249], [5.663, 2.367, 24.83], [2.141, 6.164, 21.08], [3.92, 7.284, 20.748], [2.168, 5.174, 24.887], [3.916, 1.073, 24.46], [9.162, 2.367, 24.831], [3.916, 4.85, 23.072], [5.663, 7.617, 24.833], [9.166, 3.738, 23.359], [2.127, 6.883, 17.145], [7.416, 1.074, 24.458], [3.915, 10.1, 23.072], [5.816, 9.429, 17.209], [3.549, 3.163, 19.128], [5.665, 8.988, 23.361], [3.935, 1.935, 20.797], [7.411, 2.326, 22.875], [5.593, 3.458, 21.091], [9.019, 10.015, 19.516], [9.166, 5.176, 24.885], [9.212, 6.175, 20.978], [7.416, 4.853, 23.069], [7.458, 5.873, 19.197], [9.267, 1.683, 17.145], [0.323, 7.394, 17.257], [9.125, 3.464, 21.22], [3.122, 5.892, 14.967], [8.153, 10.347, 15.248], [2.233, 0.89, 20.889], [0.994, 9.223, 12.453], [8.408, 3.197, 16.414], [9.297, 9.471, 17.541], [9.322, 4.508, 17.335], [9.839, 10.468, 16.052], [5.929, 9.836, 14.272], [5.871, 0.333, 12.639], [4.074, 2.795, 17.329], [9.301, 8.725, 21.134], [7.683, 10.354, 12.102], [4.059, 7.095, 16.141], [3.913, 5.703, 19.316], [4.13, 0.58, 15.722], [3.328, 8.577, 15.291], [7.407, 8.635, 19.36], [6.136, 0.272, 15.965], [0.864, 7.505, 13.155], [1.964, 10.398, 14.37]]}, "structure_after_r2SCAN": {"cell_angstrom": [10.5, 10.5, 30.0], "elements": "Si O O Si Si O O O O Si O O O Si O Si O Si O O O O Si O Si Si Si Si O O Si O O O Si Si Si Si O O O O Si O O O Si O O O O O O O O Si O O O O O O O O O Si O Si O Si O Si O O O Hf O O Hf O Hf Hf Hf O O Hf Hf O Hf O O O Hf O Hf O O O O O Hf Hf O O Hf O Hf O O O O O O Hf Hf O O Hf O O O O O Hf O Hf O O O Hf O Hf O O O Hf Hf O O Hf O O O O O Te O O O O O Te O O Te O Te Te O O Te O O O O Te Te O", "tags": "011110101110101011011100011100110011010010000101001111111101111000100001212211212121211222211211112122212211112111122122121122222212211212112121111111111111111111111111", "positions_angstrom": [[6.169, 8.598, 8.495], [0.917, 6.87, 11.294], [9.803, 3.189, 9.731], [8.842, 0.932, 11.518], [5.576, 6.365, 13.09], [3.147, 6.063, 6.736], [2.839, 8.436, 10.446], [7.966, 6.501, 5.992], [5.39, 8.025, 9.785], [8.488, 6.606, 11.92], [5.592, 4.159, 17.031], [3.481, 0.656, 8.155], [5.498, 4.755, 13.169], [1.668, 5.991, 7.426], [4.852, 9.363, 11.936], [1.436, 3.488, 6.127], [4.23, 0.558, 18.728], [1.323, 0.513, 12.819], [7.749, 8.847, 8.686], [9.393, 3.123, 14.528], [4.84, 1.179, 10.194], [9.551, 6.943, 13.134], [9.06, 3.06, 6.472], [9.16, 4.525, 7.117], [2.323, 1.757, 8.343], [9.292, 3.693, 11.198], [4.872, 3.302, 13.376], [1.421, 7.725, 10.011], [2.502, 4.258, 5.113], [5.231, 5.897, 5.336], [9.072, 8.051, 9.269], [8.577, 5.131, 11.23], [0.892, 1.212, 8.865], [1.892, 6.64, 8.906], [4.342, 8.149, 11.01], [0.304, 3.293, 13.725], [6.396, 6.218, 6.48], [2.978, 10.066, 15.456], [6.425, 4.864, 7.417], [9.197, 1.808, 7.506], [7.022, 6.774, 12.534], [5.918, 7.503, 7.335], [6.14, 3.351, 6.84], [2.119, 2.193, 6.791], [5.834, 2.175, 7.909], [2.845, 2.688, 9.599], [3.899, 4.96, 5.763], [1.154, 4.448, 14.521], [10.445, 3.09, 5.532], [4.702, 3.563, 6.091], [5.536, 6.976, 14.597], [2.43, 0.899, 11.612], [10.531, 3.835, 12.233], [8.307, 2.478, 11.693], [4.431, 6.861, 12.017], [3.484, 1.906, 10.892], [4.099, 2.902, 12.0], [9.032, 0.68, 9.915], [7.493, 2.953, 5.957], [3.696, 3.404, 14.552], [8.644, 7.702, 10.771], [0.144, 8.593, 9.4], [1.226, 2.001, 13.701], [9.209, 6.753, 8.323], [0.376, 6.528, 6.505], [5.028, 0.92, 8.574], [10.235, 0.804, 12.276], [9.854, 1.72, 8.988], [5.696, 10.062, 8.074], [9.309, 6.097, 6.875], [1.32, 4.409, 7.486], [2.623, 4.491, 15.131], [7.644, 9.989, 22.692], [5.844, 8.587, 20.827], [2.391, 2.254, 24.457], [5.895, 3.625, 22.982], [0.716, 8.374, 18.66], [0.646, 5.784, 18.84], [4.146, 6.208, 24.085], [2.331, 8.616, 20.744], [2.394, 3.624, 22.984], [5.91, 9.757, 19.118], [9.394, 8.875, 22.985], [5.895, 0.771, 20.63], [5.897, 5.063, 24.508], [7.616, 1.936, 20.339], [0.658, 7.203, 20.414], [7.643, 7.463, 22.5], [0.646, 6.21, 24.085], [0.641, 7.462, 22.5], [9.394, 7.505, 24.458], [4.134, 8.507, 18.85], [2.466, 9.895, 18.984], [5.896, 10.313, 24.508], [2.317, 4.632, 19.262], [0.349, 8.419, 15.176], [2.714, 4.083, 16.74], [9.324, 0.85, 20.639], [2.391, 7.503, 24.46], [7.588, 0.528, 18.786], [2.393, 8.874, 22.986], [7.646, 6.21, 24.084], [4.139, 7.462, 22.501], [7.682, 3.254, 18.77], [0.644, 0.961, 24.082], [0.644, 9.988, 22.694], [0.644, 1.878, 20.39], [5.904, 6.088, 20.634], [0.622, 0.388, 18.982], [5.932, 2.219, 13.891], [0.64, 2.212, 22.498], [2.202, 10.068, 16.866], [0.684, 3.286, 18.985], [9.423, 4.581, 19.177], [7.662, 7.166, 20.406], [9.394, 10.313, 24.508], [4.138, 2.212, 22.499], [5.992, 4.682, 19.158], [0.646, 4.739, 22.695], [2.395, 10.312, 24.509], [2.464, 3.356, 20.852], [5.892, 2.255, 24.454], [2.361, 6.061, 20.691], [4.129, 7.188, 20.372], [2.397, 5.062, 24.51], [4.145, 0.961, 24.083], [9.392, 2.255, 24.454], [4.145, 4.738, 22.695], [5.892, 7.504, 24.456], [9.395, 3.626, 22.982], [2.158, 7.01, 16.849], [7.645, 0.961, 24.081], [4.144, 9.988, 22.695], [5.979, 9.338, 16.931], [3.94, 3.148, 18.812], [5.894, 8.876, 22.984], [4.171, 1.835, 20.433], [7.64, 2.214, 22.498], [5.863, 3.353, 20.727], [9.292, 9.902, 19.187], [9.396, 5.063, 24.508], [9.421, 6.073, 20.63], [7.645, 4.74, 22.692], [7.659, 5.764, 18.856], [9.589, 1.667, 16.893], [0.35, 7.464, 16.904], [9.339, 3.353, 20.824], [3.232, 5.933, 14.8], [8.25, 10.559, 15.03], [2.459, 0.799, 20.554], [0.875, 9.276, 12.419], [8.521, 3.119, 16.259], [9.554, 9.425, 17.128], [9.502, 4.469, 17.014], [9.972, 10.573, 15.711], [6.059, 9.838, 14.139], [5.87, 0.357, 12.55], [4.273, 2.862, 16.953], [9.506, 8.62, 20.802], [7.668, 10.418, 12.026], [4.178, 7.122, 15.98], [4.132, 5.664, 18.917], [4.263, 0.548, 15.538], [3.515, 8.57, 15.034], [7.659, 8.532, 18.988], [6.238, 0.277, 15.803], [0.887, 7.552, 13.138], [2.152, 10.409, 14.133]]}, "run_times": ["melt and quench of 2 cells with the learned potential PET-MAD, 64 runs (168 atoms): 2,813 to 6,024 s each on 4 vCPUs (AMD EPYC, Intel Xeon).", "r²SCAN relaxation, 128 runs (168 atoms): 122 to 810 s each on 16 vCPUs (AMD EPYC, Intel Xeon).", "HSE06 single point, 4 runs (168 atoms): 427 to 714 s each on 16 vCPUs (AMD EPYC, Intel Xeon)."]}